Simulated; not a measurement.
{"material": "P6₃/mmc Zr(10-10) on C2/m Nb₆C₅(11-1)", "family": "joints between two conductors", "design": {"substrate": "Nb6C5", "film": "Zr", "fit": 1}, "method": "One abrupt interface between two stoichiometric slabs in vacuum, at 0 K, with the film strained to the substrate. Indices are on the axes of each space group's standard setting. Each crystal was relaxed beforehand in r²SCAN+rVV10 in VASP. The learned potential PET-MAD ranked its faces and endings, and with D3 chose the arrangement, and but for magnetic metals and some other magnets set the film's thinning and inner displacements and each slab's far face, which DFT holds as they are. r²SCAN+rVV10 in our DFT code (PAW, 480 eV, dipole correction) relaxed up to 6 Å on each side of the interface, and the same atoms of each slab alone, for up to three pairs of endings. The values are those of the pair with the highest work of separation less the cost of its two cuts, which is the potential's less what the bare slabs gain in DFT.", "check_against_measurements": {"summary": "The works were compared with published values for 30 pairs. The 6 pairs of solid elements, whose values rest on estimated surface energies, were 0.27 J/m² off (root mean square), but the 24 of a metal on a carbide, nitride or boride, mostly measured as liquid drops and then raised by 28% (the median by which the solid metals' calculated surface energies exceed their liquids' measured surface tensions), were 1.3 J/m² too high on average, and their differences hardly beat predicting none (1.15 against 1.26 J/m²). The work functions of 41 faces, nearly all of elements, were 0.31 eV off, and 0.11 eV too low on average. Works between other compounds, and the distance, are unchecked. About a fifth of the library was added after this comparison: most of its magnets, ordered alloys and semimetals, every crystal of over 24 atoms, and those with Pr, Nd or a noble gas.", "properties": {"work of separation": {"bar": "missed, with an error in a change of 1.18 J/m², against a bar of 0.45 and 1.44 for predicting no change", "least_change_taken_as_resolved": "1.45 J/m²"}, "contact potential": {"bar": "missed, with an error in a change of 0.41 eV, against a bar of 0.30 and 0.82 for predicting no change", "least_change_taken_as_resolved": "0.45 eV"}}}, "warnings": ["Nothing tests how far the two crystals would react in time, or whether this interface could be grown. Other faces, endings or oxygen contents can give very different values."], "substrate": {"formula": "Nb6C5", "space_group": "C2/m", "lattice_lengths_A": [5.478, 9.474, 5.469], "face": "(11-1)", "cells_in_the_ending": 1, "outer_planes_before_relaxing": "C, Nb₂ at 0.7 Å, C₂ at 1.4 Å, Nb₂ at 2.0 Å", "on_the_relaxed_bare_face": "each element's outermost atom lies at a depth of 0.0 Å for C and 0.7 Å for Nb", "bare_work_function_eV": 4.4}, "film": {"formula": "Zr", "space_group": "P6_3/mmc", "lattice_lengths_A": [3.236, 3.236, 5.14], "face": "(10-10)", "cells_in_the_ending": 1, "outer_planes_before_relaxing": "Zr, Zr at 0.9 Å, Zr at 2.8 Å", "note": "The lattice lengths are the unstrained crystal's, and the bare levels the strained film's.", "bare_work_function_eV": 3.87}, "fit": "4 cells of Zr(10-10) on 2 of Nb₆C₅(11-1), with [1-210] along [101], in 66.0 Å² and 106 atoms; the film is strained by +1.9% and −2.6% in the plane and +0.6% along its normal", "values": {"work_of_separation_J_per_m2": 5.33, "shortest_distance_across_A": 2.21, "contact_potential_eV": -0.53}, "standard_errors": {}, "definitions": {"work_of_separation_J_per_m2": "The energy to part the interface into two relaxed slabs, with the film still strained.", "shortest_distance_across_A": "The shortest distance between an atom of the substrate and one of the film.", "contact_potential_eV": "The film's work function less the substrate's, on the bare faces that join."}, "search": ["the learned potential PET-MAD, with D3's dispersion, relaxed 32 placings of 2 pairs of endings, and has a work of separation of 5.70 J/m² for this one", "Nb₆C₅ ends, before relaxing and in one cell of its face, in C, Nb₂ at 0.7 Å, C₂ at 1.4 Å, Nb₂ at 2.0 Å", "Zr ends, before relaxing and in one cell of its face, in Zr, Zr at 0.9 Å, Zr at 2.8 Å"], "other_endings": ["in the same DFT with Nb₆C₅ ending in Nb₂, C₂ at 0.7 Å, Nb₂ at 1.3 Å, C₂ at 2.0 Å, which ranks 0.82 J/m² behind: contact potential +0.24 eV and work of separation 4.51 J/m², with a bare work function of 3.64 eV for Nb₆C₅ and Zr–C nearest across (its joined cell's furthest atom, of Zr, moved 0.34 Å)"], "bonding": "shortest distance across 2.21 Å (Zr–C, the film's atom first); contacts within 1.17 times their covalent radii and 0.7 Å of both atoms' shortest: Zr–C 15.1 per nm² at 2.21–2.38 Å, Zr–Nb 6.1 per nm² at 3.14–3.66 Å", "structure": {"cell_A": [[-1.82, 6.035, 0.0], [-9.124, -6.035, 0.0], [0.0, 0.0, 38.4]], "symbols": "Nb Nb C C Nb Nb C C Nb Nb C Nb Nb C C Nb Nb C C Nb Nb C Nb Nb C C Nb Nb C C Nb Nb C Nb Nb C C Nb Nb C C Nb Nb C Nb Nb C C Nb Nb C C Nb Nb C Nb Nb C C Nb Nb C C Nb Nb C Zr Zr Zr Zr Zr Zr Zr Zr Zr Zr Zr Zr Zr Zr Zr Zr Zr Zr Zr Zr Zr Zr Zr Zr Zr Zr Zr Zr Zr Zr Zr Zr Zr Zr Zr Zr Zr Zr Zr Zr", "substrate_atoms": 66, "positions_from_the_learned_potential_A": [[-3.55, 0.56, 7.02], [-4.46, 3.59, 7.07], [-1.78, -0.56, 7.44], [-2.7, 2.48, 7.45], [-1.84, 4.37, 8.2], [-0.99, 1.33, 8.28], [-5.48, 3.28, 8.84], [-4.54, 0.26, 8.85], [-3.68, 2.15, 9.55], [-2.81, -0.84, 9.56], [-1.81, 1.09, 10.19], [-6.3, 3.01, 10.86], [-5.42, 0.02, 10.9], [-4.57, 1.9, 11.55], [-3.64, -1.1, 11.57], [-2.67, 0.83, 12.11], [-3.68, 3.82, 12.34], [-0.91, -0.28, 12.89], [-1.8, 2.74, 12.9], [-4.6, -1.43, 13.52], [-5.56, 1.66, 13.56], [-4.55, 3.57, 14.25], [-1.74, -0.55, 14.91], [-2.69, 2.52, 14.97], [-1.83, 4.38, 15.6], [-0.9, 1.37, 15.62], [-5.4, 3.34, 16.16], [-4.58, 0.32, 16.39], [-3.65, 2.21, 16.97], [-2.73, -0.79, 16.97], [-1.82, 1.06, 17.52], [-2.8, 4.15, 17.52], [-5.54, 0.09, 18.3], [-9.02, 0.56, 7.02], [-8.11, -2.45, 7.07], [-7.25, -0.56, 7.44], [-6.35, -3.56, 7.45], [-5.49, -1.66, 8.2], [-6.46, 1.33, 8.28], [-9.13, -2.75, 8.84], [-10.02, 0.26, 8.85], [-7.33, -3.88, 9.55], [-8.28, -0.84, 9.56], [-7.29, 1.09, 10.19], [-9.95, -3.02, 10.86], [-10.9, 0.02, 10.9], [-8.22, -4.13, 11.55], [-9.11, -1.1, 11.57], [-8.15, 0.83, 12.11], [-7.34, -2.22, 12.34], [-6.38, -0.28, 12.89], [-5.46, -3.3, 12.9], [-10.08, -1.43, 13.52], [-9.21, -4.38, 13.56], [-8.2, -2.48, 14.25], [-7.2, -0.57, 14.91], [-6.34, -3.52, 14.97], [-5.48, -1.64, 15.61], [-6.38, 1.38, 15.6], [-9.03, -2.75, 16.17], [-10.04, 0.24, 16.38], [-7.3, -3.85, 16.98], [-8.18, -0.84, 16.95], [-7.32, 1.05, 17.48], [-6.41, -1.88, 17.55], [-1.82, 5.96, 18.29], [-6.63, 0.46, 31.38], [-7.76, -4.83, 30.42], [-7.07, 1.97, 28.68], [-8.22, -3.31, 27.7], [-6.62, 0.47, 25.89], [-7.76, -4.82, 24.9], [-7.04, 1.88, 23.11], [-8.27, -3.17, 22.02], [-6.61, -0.01, 20.29], [-8.09, -4.32, 19.07], [-1.61, 1.97, 31.38], [-4.56, 2.72, 30.42], [-2.06, 3.48, 28.68], [-3.2, -1.8, 27.7], [-1.6, 1.98, 25.89], [-4.56, 2.73, 24.9], [-2.07, 3.57, 23.13], [-3.16, -1.95, 22.05], [-1.86, 2.43, 20.39], [-4.67, 2.1, 19.01], [-5.72, -2.56, 31.38], [-8.67, -1.81, 30.42], [-6.16, -1.04, 28.68], [-9.13, -0.29, 27.7], [-5.71, -2.55, 25.89], [-8.67, -1.8, 24.9], [-6.13, -1.13, 23.13], [-9.19, -0.17, 22.04], [-5.64, -3.0, 20.42], [-9.15, -1.33, 19.01], [-2.52, 4.99, 31.38], [-3.65, -0.3, 30.42], [-1.15, 0.46, 28.68], [-4.11, 1.22, 27.7], [-2.51, 5.0, 25.89], [-3.65, -0.29, 24.9], [-1.16, 0.56, 23.13], [-4.08, 1.07, 22.01], [-0.91, -0.56, 20.32], [-3.71, -0.88, 19.09]], "relaxed_positions_A": [[-3.55, 0.56, 7.02], [-4.46, 3.59, 7.07], [-1.78, -0.56, 7.44], [-2.7, 2.48, 7.45], [-1.84, 4.37, 8.2], [-0.99, 1.33, 8.28], [-5.48, 3.28, 8.84], [-4.54, 0.26, 8.85], [-3.68, 2.15, 9.55], [-2.81, -0.84, 9.56], [-1.81, 1.09, 10.19], [-6.3, 3.01, 10.86], [-5.42, 0.02, 10.9], [-4.57, 1.9, 11.55], [-3.64, -1.1, 11.57], [-2.67, 0.83, 12.11], [-3.68, 3.82, 12.34], [-0.92, -0.29, 12.89], [-1.81, 2.74, 12.9], [-4.62, -1.43, 13.5], [-5.58, 1.65, 13.55], [-4.56, 3.57, 14.24], [-1.73, -0.55, 14.93], [-2.69, 2.51, 14.98], [-1.84, 4.37, 15.59], [-0.9, 1.36, 15.61], [-5.42, 3.33, 16.15], [-4.6, 0.3, 16.41], [-3.66, 2.21, 16.99], [-2.75, -0.8, 16.97], [-1.84, 1.05, 17.52], [-2.8, 4.13, 17.53], [-5.56, 0.1, 18.32], [-9.02, 0.56, 7.02], [-8.11, -2.45, 7.07], [-7.25, -0.56, 7.44], [-6.35, -3.56, 7.45], [-5.49, -1.66, 8.2], [-6.46, 1.33, 8.28], [-9.13, -2.75, 8.84], [-10.02, 0.26, 8.85], [-7.33, -3.88, 9.55], [-8.28, -0.84, 9.56], [-7.29, 1.09, 10.19], [-9.95, -3.02, 10.86], [-10.9, 0.02, 10.9], [-8.22, -4.13, 11.55], [-9.11, -1.1, 11.57], [-8.15, 0.83, 12.11], [-7.34, -2.22, 12.34], [-6.39, -0.29, 12.88], [-5.47, -3.3, 12.9], [-10.09, -1.45, 13.5], [-9.23, -4.39, 13.55], [-8.21, -2.48, 14.24], [-7.2, -0.59, 14.92], [-6.34, -3.52, 14.98], [-5.48, -1.65, 15.61], [-6.39, 1.37, 15.59], [-9.04, -2.76, 16.16], [-10.07, 0.22, 16.39], [-7.31, -3.86, 17.0], [-8.19, -0.86, 16.94], [-7.34, 1.03, 17.47], [-6.41, -1.9, 17.58], [-1.83, 5.93, 18.31], [-6.69, 0.45, 31.41], [-7.83, -4.84, 30.45], [-7.14, 1.96, 28.72], [-8.28, -3.32, 27.73], [-6.68, 0.46, 25.93], [-7.82, -4.83, 24.93], [-7.11, 1.89, 23.15], [-8.31, -3.21, 22.07], [-6.69, 0.05, 20.34], [-8.06, -4.38, 19.12], [-1.68, 1.96, 31.41], [-4.63, 2.71, 30.45], [-2.13, 3.47, 28.72], [-3.27, -1.81, 27.73], [-1.67, 1.97, 25.93], [-4.63, 2.72, 24.93], [-2.13, 3.56, 23.15], [-3.21, -1.9, 22.1], [-1.91, 2.28, 20.42], [-4.76, 2.17, 19.02], [-5.78, -2.57, 31.41], [-8.74, -1.82, 30.45], [-6.23, -1.05, 28.72], [-9.19, -0.3, 27.73], [-5.77, -2.56, 25.93], [-8.73, -1.81, 24.93], [-6.18, -1.14, 23.15], [-9.21, -0.21, 22.12], [-5.69, -2.91, 20.47], [-9.17, -1.43, 19.03], [-2.59, 4.98, 31.41], [-3.72, -0.31, 30.45], [-1.22, 0.45, 28.72], [-4.18, 1.21, 27.73], [-2.58, 4.99, 25.93], [-3.72, -0.3, 24.93], [-1.21, 0.57, 23.15], [-4.16, 1.12, 22.1], [-0.88, -0.69, 20.36], [-3.71, -0.82, 19.14]], "largest_force_eV_per_A": 0.029}, "run_times": ["structure search with the learned potential PET-MAD and D3 (106 atoms): 111 s on 16 vCPUs (AMD EPYC).", "r²SCAN+rVV10 relaxation of a slab in our DFT code, 5 runs (40 to 106 atoms): 123 to 697 s each on 16 vCPUs (Intel Xeon).", "r²SCAN+rVV10 single point of a slab in our DFT code, 5 runs (40 to 106 atoms): 41 to 512 s each on 16 vCPUs (Intel Xeon)."]}